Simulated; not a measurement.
{"material": "amorphous Si₆₄B₃₆ at 2.189 g/cm³", "family": "covalent amorphous films", "design": {"base": "B", "second": "Si", "second_percent": 64, "third": null, "third_percent": 0, "fourth": null, "fourth_percent": 0, "packing": 93}, "nominal_atomic_percent": {"B": 36.0, "Si": 64.0}, "method": "One cell of this glass, which learned potentials quenched from the melt and DFT then relaxed. One cell's values scatter about the glass's. Springs hindered gas molecules from forming while it was hot, and where there is Si they also hinder any O from bonding to C or H. The density is an input. So fast a quench leaves far more dangling bonds than a real film has, and the composition may really crystallise or unmix. VASP then calculated the cells in r²SCAN+rVV10 at one k-point, without spin. A cell counts as relaxed if no force is over 0.15 eV/Å. A learned potential proposes how the ions follow a strain or a field, and directions in which it slides are pinned. That can leave one cell's modulus a fifth too high. The moduli are Voigt's averages, an upper bound. Neighbours are counted within 0.4 Å of the sum of their covalent radii but not across four-membered rings, and their means are over the atoms other than hydrogen. The mean bond length averages each kind of bond's median, and leaves out bonds to hydrogen. The formation energy is from the elements' crystals and molecules, whose runs had their own cutoff and k-meshes, with no correction. The electrons' responses are plain r²SCAN's. The spectrum is of independent electrons on a finer mesh, with the empty bands raised by HSE06's shift. The index is at 633 nm, from ε∞ in a finite field, with that spectrum's dispersion. A defect's absorption can pull a cell's index below √ε∞.", "check_against_measurements": {"summary": "Against measurements on deposited films, at their measured densities, this method's mean error, and its root-mean-square error in a change, were: Young's modulus 15% high and 31% (9 cases, and 4 with no value); index 31% high and 76% (10 cases, and 7 with no value); dielectric constant κ 4% low and 23% (13 cases, and 1 with no value). Over amorphous materials of all sorts, they were 1% high and 2% for 50 bond lengths, and 1% high and 13% for 53 coordination numbers. The index did no better than predicting no change. No formation energy or thermal conductivity was compared.", "properties": {"Young's modulus": {"bar": "missed, with an error in a change of 31%, against a bar of 22% and 143% for predicting no change", "least_change_taken_as_resolved": "37%"}, "dielectric constant κ": {"bar": "missed, with an error in a change of 23%, against a bar of 15% and 40% for predicting no change", "least_change_taken_as_resolved": "27%"}, "mean bond length": {"bar": "missed, with an error in a change of 2.7% among films, against a bar of 2% and 22% for predicting no change", "least_change_taken_as_resolved": "4%"}, "mean coordination number": {"bar": "missed, with an error in a change of 13% (15% among films), against a bar of 10% and 69% for predicting no change", "least_change_taken_as_resolved": "17%"}}, "failed": {"refractive index": "an error in a change of 76%, against a bar of 3.5% and 18% for predicting no change"}}, "atoms_in_the_cell": {"B": 36, "Si": 64}, "density_g_per_cm3": 2.189, "youngs_modulus_gpa": 125.938, "mean_coordination": 4.48, "mean_bond_length_angstrom": 2.122, "formation_energy_ev_per_atom": 0.321, "pressure_gpa": -3.192, "bulk_modulus_gpa": 76.016, "shear_modulus_gpa": 51.45, "failures": [], "structure_from_the_learned_potential": {"cubic_cell_side_angstrom": 11.837, "positions_angstrom": {"B": [[7.173, 3.141, 5.207], [8.877, 8.417, 8.725], [8.416, 0.852, 0.407], [6.347, 4.41, 9.727], [10.994, 5.173, 4.057], [8.159, 5.822, 4.904], [9.72, 5.745, 8.108], [7.285, 0.187, 11.05], [5.943, 11.103, 11.589], [10.01, 8.478, 10.149], [6.934, 2.819, 9.477], [5.824, 3.538, 8.429], [7.207, 1.194, 9.392], [3.8, 6.352, 9.432], [8.6, 4.175, 5.514], [6.731, 3.791, 3.556], [8.495, 3.172, 4.014], [3.377, 7.557, 8.196], [9.424, 7.428, 7.394], [10.977, 5.887, 9.457], [6.462, 5.541, 4.308], [4.841, 6.667, 8.097], [8.084, 3.872, 2.442], [8.058, 11.583, 9.577], [6.782, 2.094, 8.014], [9.198, 5.744, 9.783], [8.536, 7.408, 10.183], [8.572, 2.625, 8.73], [9.033, 11.722, 10.954], [8.288, 6.686, 8.539], [10.097, 6.801, 10.788], [11.492, 7.49, 10.147], [9.378, 4.781, 4.075], [7.009, 4.906, 5.917], [4.777, 8.041, 7.204], [5.797, 4.135, 4.944]], "Si": [[1.529, 8.204, 7.531], [5.146, 11.086, 1.619], [1.119, 8.616, 5.232], [9.766, 1.055, 9.314], [10.354, 10.238, 11.171], [2.695, 11.696, 5.703], [7.908, 5.819, 2.854], [0.616, 4.565, 0.862], [5.129, 8.515, 5.274], [5.963, 3.151, 1.795], [3.968, 3.586, 5.509], [7.0, 7.789, 1.811], [7.805, 10.115, 8.28], [8.316, 4.028, 10.395], [0.33, 4.258, 9.241], [2.029, 8.096, 1.617], [10.803, 10.311, 1.655], [7.947, 11.157, 6.17], [0.843, 11.473, 2.549], [2.655, 4.662, 9.487], [6.674, 1.388, 6.155], [2.532, 3.552, 11.618], [5.032, 1.271, 2.729], [6.587, 5.647, 7.834], [11.093, 7.274, 4.317], [1.192, 1.443, 7.053], [9.536, 3.855, 7.28], [11.663, 1.836, 2.692], [9.611, 1.415, 3.825], [4.341, 4.667, 0.878], [1.283, 8.393, 11.138], [2.964, 10.21, 2.242], [0.379, 10.806, 4.775], [2.927, 1.397, 8.642], [11.555, 8.124, 2.193], [11.537, 2.253, 10.417], [8.951, 7.605, 5.449], [4.46, 1.323, 5.007], [0.022, 3.49, 7.021], [3.901, 3.404, 7.926], [2.395, 4.924, 4.374], [5.319, 5.781, 10.767], [0.823, 10.737, 10.743], [8.861, 11.681, 2.144], [6.8, 7.586, 11.279], [8.474, 2.902, 0.666], [5.382, 9.641, 8.274], [5.36, 7.007, 3.445], [3.181, 9.625, 4.503], [10.854, 2.837, 0.711], [0.43, 5.389, 5.684], [0.583, 4.066, 3.169], [1.162, 10.356, 8.436], [7.313, 9.375, 4.853], [1.804, 1.287, 10.734], [3.388, 8.135, 10.244], [10.181, 11.762, 5.584], [11.384, 6.94, 7.695], [11.252, 0.077, 7.669], [5.368, 9.398, 10.627], [11.357, 6.611, 0.423], [7.176, 10.032, 2.595], [3.363, 6.192, 2.536], [3.402, 11.106, 7.879]]}}, "structure_relaxed_by_dft": {"cubic_cell_side_angstrom": 11.837, "positions_angstrom": {"B": [[7.234, 3.164, 5.2], [8.826, 8.396, 8.725], [8.454, 0.918, 0.434], [6.401, 4.403, 9.766], [10.989, 5.12, 3.88], [8.17, 5.848, 4.833], [9.741, 5.814, 8.104], [7.255, 0.245, 11.095], [5.934, 11.073, 11.638], [10.009, 8.466, 10.26], [6.982, 2.834, 9.474], [5.85, 3.543, 8.475], [6.956, 1.139, 9.614], [3.807, 6.33, 9.409], [8.656, 4.218, 5.446], [6.763, 3.834, 3.483], [8.536, 3.166, 3.978], [3.335, 7.575, 8.237], [9.272, 7.376, 7.401], [10.958, 5.915, 9.527], [6.464, 5.557, 4.279], [4.836, 6.667, 8.081], [8.264, 3.959, 2.451], [7.994, 11.589, 9.593], [6.902, 1.95, 8.117], [9.196, 5.726, 9.805], [8.528, 7.415, 10.228], [8.661, 2.662, 8.641], [9.039, 0.005, 10.911], [8.237, 6.647, 8.613], [10.036, 6.74, 10.911], [11.466, 7.467, 10.276], [9.352, 4.766, 3.904], [7.052, 4.935, 5.877], [4.683, 8.095, 7.218], [5.842, 4.129, 4.899]], "Si": [[1.424, 8.189, 7.567], [5.09, 11.048, 1.638], [1.095, 8.637, 5.295], [9.84, 1.141, 9.275], [10.344, 10.281, 11.169], [2.863, 11.763, 5.793], [7.87, 5.861, 2.803], [0.635, 4.52, 0.836], [5.048, 8.569, 5.29], [5.663, 3.123, 1.992], [4.053, 3.508, 5.512], [6.934, 7.815, 1.806], [7.801, 10.14, 8.284], [8.377, 3.991, 10.398], [0.388, 4.375, 9.143], [1.999, 8.048, 1.621], [10.724, 10.253, 1.714], [7.956, 11.156, 6.183], [0.821, 11.394, 2.537], [2.679, 4.651, 9.464], [6.791, 1.424, 6.208], [2.579, 3.545, 11.594], [4.786, 1.207, 2.753], [6.569, 5.611, 7.812], [11.105, 7.233, 4.441], [1.284, 1.475, 6.971], [9.565, 3.945, 7.222], [11.612, 1.708, 2.59], [9.57, 1.385, 3.782], [4.378, 4.667, 0.782], [1.303, 8.373, 11.185], [2.92, 10.159, 2.25], [0.004, 10.578, 4.593], [3.003, 1.387, 8.639], [11.555, 8.058, 2.273], [11.654, 2.293, 10.273], [8.912, 7.605, 5.441], [4.648, 1.268, 5.091], [0.061, 3.598, 6.948], [3.961, 3.385, 7.924], [2.589, 4.689, 4.094], [5.344, 5.804, 10.737], [0.833, 10.743, 10.708], [8.784, 11.674, 2.13], [6.78, 7.617, 11.29], [8.608, 2.941, 0.688], [5.447, 9.629, 8.303], [5.314, 7.029, 3.471], [3.113, 9.727, 4.548], [10.931, 2.775, 0.592], [0.663, 5.254, 5.274], [0.587, 3.86, 3.139], [1.249, 10.41, 8.409], [7.27, 9.396, 4.872], [1.88, 1.291, 10.726], [3.378, 8.157, 10.249], [10.125, 11.762, 5.559], [11.076, 7.623, 8.286], [11.319, 0.108, 7.609], [5.353, 9.409, 10.63], [11.2, 6.475, 0.61], [7.126, 10.036, 2.606], [3.418, 6.162, 2.409], [3.517, 11.09, 7.935]]}}, "run_times": ["melt and quenches on learned NEPs in LAMMPS, and an anneal on PET-MAD-S 1.6, 6 runs (100 atoms): 2,131 to 3,939 s each on 4 vCPUs (AMD EPYC, Intel Xeon).", "r²SCAN+rVV10 relaxation in VASP, 6 runs (100 atoms): 269 to 835 s each on 16 vCPUs (AMD EPYC, Intel Xeon).", "r²SCAN response to a field in VASP (100 atoms): 1,363 s on 16 vCPUs (AMD EPYC).", "r²SCAN+rVV10 force constants in VASP (100 atoms): 461 s on 16 vCPUs (AMD EPYC).", "r²SCAN+rVV10 elastic constants in VASP, 6 runs (100 atoms): 443 to 701 s each on 16 vCPUs (AMD EPYC, Intel Xeon).", "HSE06 levels in VASP, 4 runs (100 atoms): 67 to 108 s each on 16 vCPUs (AMD EPYC).", "r²SCAN optical spectrum in VASP, 4 runs (100 atoms): 266 to 548 s each on 16 vCPUs (AMD EPYC, Intel Xeon).", "r²SCAN response to a field in VASP, with no result, 3 runs: 38 to 2,167 s each on 16 vCPUs (Intel Xeon)."]}